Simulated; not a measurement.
{"property": "core-level binding energies and their shifts (XPS)", "surface": "hydroxylated anatase TiO₂(001), with 4.7 terminal OH per nm²", "species": "SiH3(NSi2H6) (trisilylamine), adsorbed whole. 1 of its Si is bonded to 1 O of the surface; its N is bonded to 1 Ti of the surface; 1 of its H is bonded to 1 Ti of the surface. Within the slab 1 Ti–O bond formed.", "structure_from": "r²SCAN+rVV10 in our DFT code relaxed it, after a search with a learned potential. It's the lowest structure found in which the adsorbate stays whole, and its reactions, which may lead lower, weren't searched for. In that functional it lies at -0.75 eV from the clean slab and the free adsorbate.", "series": ["Core levels after adsorption of the monoaminosilanes on hydroxylated anatase TiO₂(001), with 4.7 terminal OH per nm², changing the amino group", "Core levels after adsorption of SiH3(NSi2H6) on hydroxylated crystalline oxides, changing the oxide"], "slab": "The slab was cut from the bulk crystal, with 4 trilayers, of which the lowest 2 are held. Split water has opened every third row of its Ti–O–Ti bridges, at places that were sought with the learned potential PET-MAD and ranked in r²SCAN+rVV10. Its back has the same ending, which is held too. Here its cell has 21 H, 78 O, 36 Ti, 3 Si and N in all, on 1.28 nm², which makes 0.78 of the added species per nm². The spacing of the opened rows is this cell's, and the slab leaves out the real clean face's reconstruction. One OH in six gives no hydrogen bond.", "definition": "A binding energy is the energy that takes one electron out of that atom's core shell, with the other electrons relaxed and the nuclei held, as in the main line of an X-ray photoelectron spectrum (XPS). It counts from the clean face's vacuum level, with the substrate's own lines held where they are on the clean face, as spectra are aligned in practice. A measured spectrum counts from the sample's Fermi level, and so lies several eV lower, so it's the distances between the lines here, the substrate's included, that compare with one. A shift is this line less the other, so that a positive one is a higher binding energy. Its initial-state part is the change in the depth of the shell's Kohn–Sham level without a hole, and its final-state part is the rest, which is negative where the hole is better screened. Satellites, multiplets and vibrations are left out.", "method": "Plane-wave PAW DFT in VASP 6.6.1, in r²SCAN, HSE06 and PBEsol, all on that one structure, with a cutoff of 450 eV, real-space projectors, Gaussian smearing of 0.05 eV, a shifted 2×2 mesh, and the Coulomb kernel cut off across the vacuum. The PAW files are H, O, Ti_sv, Si_GW and N_GW. Each energy is the difference of two self-consistent total energies, with and without the hole (ΔSCF). The hole is spherical and has no spin, and the rest of the core is frozen. The runs have no spin. The electron leaves the slab. Our own classical correction turns the thin slab, with a hole in every cell, into a thick solid with one hole. It treats the hole as a charge in a layered dielectric (after Komsa and Pasquarello, Phys. Rev. Lett. 110, 095505, 2013), whose permittivity is the slab's own answer to a field in r²SCAN. With a hole the bands' fillings are held, with few or no empty bands, so VASP's warnings of too few bands and of their order are expected. The energy is minimised until a step gains under 3 meV, or for at most 16 steps (twice, if those still gain over 30), in PBEsol from the ground state's orbitals, and then in each other functional from the last one's. That aims at the state which grows out of the ground state, though where the hole pulls an empty level down, electrons can drift into it. HSE06 took one point of that mesh, plus r²SCAN's change from there to the whole mesh. Charges are Bader's, from critic2, and count the hole's own. They're only a rough guide to a shift, since a hole makes its atom's basin swell, and the border between two atoms of one element moves easily. So a species' gain of Bader electrons overstates what the hole draws from the slab, most of all where its atom is bonded to the surface. A bond here is a distance within about 0.4 Å of the sum of two covalent radii.", "scale": "The calculation gives only differences, so each functional is made to match one measured line of each element, which no shift depends on: Si 2p3/2 at 107.1 eV in SiH4 gas (our estimate from the 107.3 eV that Ozaki et al., 2016 give for Si 2p, which we take for the doublet's centre); N 1s at 405.52 eV in NH3 gas (as given by Jana and Herbert, 2023); Ti 2p3/2 at 453.8 eV from the Fermi level in titanium (as given by the X-Ray Data Booklet), with HSE06 made to match r²SCAN on TiCl4 gas instead; O 1s at 539.9 eV in H2O gas (as given by Ozaki et al., 2016). ", "known_errors": "Our lab check was on OH, water and small molecules on oxides, half of them on TiO₂. r²SCAN missed 14 measured shifts between two lines of one element in one sample by 0.30 eV on average, or 11% of their mean size (HSE06 by 0.31 eV and PBEsol by 0.29 eV), and by 1.1 at most, and had the right sign in 14 of the 14 of 0.2 eV or more. It missed 4 distances between lines of unlike elements by 0.34 eV on average, or 0.16% (HSE06 by 0.26 eV and PBEsol by 0.53 eV), and by 0.5 at most. That met our own marks. It had no case like this one, with such a species on this sort of substrate, so these values' errors may be larger. A transition metal's own line in a compound is less sure: r²SCAN missed 6 measured shifts of Ti, Cr, Fe and Co between gases by 0.45 eV on average, or 18% (HSE06 by 0.30 eV). The scale of Ti is set in a metallic crystal, and carries over to other materials less well. On such scales r²SCAN's binding energies of gases were off from measurements by -0.1 to +0.1 eV for Sn, -1.2 to -0.3 eV for Ti, -1.1 to -0.3 eV for Cr, +0.3 to +0.4 eV for Fe and +0.2 to +0.9 eV for Co (at most 0.3%), and no other element was tested. A distance between such a line and another element's has that error too, and shifts between like compounds should be surer. On the molecules by which we chose the PAW files, r²SCAN's shifts differed on average from those of all-electron PySCF, whose whole core relaxes, by 0.18 eV for Si (7%; 6 molecules; 0.11 eV in the final-state part alone), 0.04 eV for N (1%; 8 molecules; 0.02 eV in the final-state part alone), 0.09 eV for Ti (3%; 3 molecules; 0.10 eV in the final-state part alone) and 0.03 eV for O (2%; 8 molecules; 0.05 eV in the final-state part alone). In tests on a few insulators and semiconductors, a line moved by 0.03 eV on average and 0.16 at most with the holes twice as far apart, at the same coverage (21 holes, in PBEsol); by 0.03 eV on average and 0.10 at most with a thicker slab (9 holes, in PBEsol); by 0.01 eV on average and 0.08 at most with a finer k-mesh (15 holes, in PBEsol); by 0.03 eV on average and 0.13 at most with a cutoff of 600 eV and exact projectors (9 holes, in r²SCAN). Between our thin slabs of one compound, the distance of the substrate's own lines from each other varies by up to about 0.4 eV (0.7 in SrTiO₃). No shift of a surface species from a free molecule was checked against measurements, and such a one also has the error of the face's vacuum level. The lines are for this coverage, and include the field of the species in the other cells. In three PBEsol tests outside metals, a quarter of the coverage moved a line by 0.14 to 0.37 eV, or 14 to 27% of the species' change to the vacuum level. A line also depends on its structure: bonds 0.02 Å shorter moved one molecule's Hf 4f by 0.22 eV.", "not_calculated": "The lines of 1 further sort of atom in or beside the species.", "substrate": {"about": "Its own lines are of a hole on one atom near the clean slab's middle, which is only 5 Å under its outermost atoms, moved by their initial-state shifts to the mean of that element's atoms there.", "binding_energy_eV": {"Ti 2p3/2": {"r²SCAN": 463.5, "HSE06": 463.84, "PBEsol": 463.03}, "O 1s": {"r²SCAN": 535.65, "HSE06": 535.76, "PBEsol": 535.69}}, "standard_deviation_of_those_atoms'_levels_in_r²SCAN_eV": {"Ti": 0.06, "O": 0.12}, "electronic_permittivity_in_the_slab's_middle_in_r²SCAN": 5.7, "change_of_the_vacuum_level_from_the_clean_face's_in_r²SCAN_eV": -0.27}, "lines": [{"line": "Si 2p3/2", "atom": "Si1", "which_is": "Si in SiH3(NSi2H6), bonded to 3 H and N, and to O of the surface", "atoms_like_it_with_itself": 1, "bond_lengths_ang": {"H": [1.48, 1.49, 1.66], "N": [1.91], "surface O": [1.68]}, "height_over_the_clean_face's_outermost_heavy_atom_ang": 0.6, "binding_energy_eV": {"r²SCAN": 106.61, "HSE06": 106.74, "PBEsol": 106.42}, "shifts": [{"from": "free SiH3(NSi2H6)'s Si bonded to 3 H and N", "eV": {"r²SCAN": -0.55, "HSE06": -0.42, "PBEsol": -0.68}, "initial-state_part_in_r²SCAN_eV": 1.02, "final-state_part_in_r²SCAN_eV": -1.57}], "in_r²SCAN": {"bader_charge_without_and_with_the_hole_e": [2.84, 2.29], "species'_gain_of_bader_electrons_with_the_hole": 0.33, "correction_for_the_hole's_images_already_included_eV": 2.63}}, {"line": "N 1s", "atom": "N2", "which_is": "N in SiH3(NSi2H6), bonded to 3 Si, and to Ti of the surface", "atoms_like_it_with_itself": 1, "bond_lengths_ang": {"Si": [1.76, 1.77, 1.91], "surface Ti": [2.26]}, "height_over_the_clean_face's_outermost_heavy_atom_ang": 0.7, "binding_energy_eV": {"r²SCAN": 403.11, "HSE06": 403.24, "PBEsol": 403.19}, "shifts": [{"from": "free SiH3(NSi2H6)'s N bonded to 3 Si", "eV": {"r²SCAN": -0.76, "HSE06": -0.63, "PBEsol": -0.82}, "initial-state_part_in_r²SCAN_eV": 0.91, "final-state_part_in_r²SCAN_eV": -1.67}], "in_r²SCAN": {"bader_charge_without_and_with_the_hole_e": [-2.23, -1.72], "species'_gain_of_bader_electrons_with_the_hole": 0.24, "correction_for_the_hole's_images_already_included_eV": 2.68}}, {"line": "Si 2p3/2", "atom": "Si3", "which_is": "Si in SiH3(NSi2H6), bonded to 3 H and N", "atoms_like_it_with_itself": 2, "bond_lengths_ang": {"H": [1.48, 1.48, 1.48], "N": [1.77]}, "height_over_the_clean_face's_outermost_heavy_atom_ang": 1.4, "binding_energy_eV": {"r²SCAN": 106.46, "HSE06": 106.55, "PBEsol": 106.34}, "shifts": [{"from": "free SiH3(NSi2H6)'s Si bonded to 3 H and N", "eV": {"r²SCAN": -0.7, "HSE06": -0.6, "PBEsol": -0.76}, "initial-state_part_in_r²SCAN_eV": 0.64, "final-state_part_in_r²SCAN_eV": -1.34}], "in_r²SCAN": {"bader_charge_without_and_with_the_hole_e": [2.73, 2.02], "species'_gain_of_bader_electrons_with_the_hole": 0.17, "range_of_the_like_atoms'_initial-state_shifts_from_this_one_eV": [0.0, 0.07], "correction_for_the_hole's_images_already_included_eV": 2.77}}, {"line": "Ti 2p3/2", "atom": "Ti4", "which_is": "surface Ti bonded to 5 O, and to N of the species", "atoms_like_it_with_itself": 1, "bond_lengths_ang": {"O": [1.78, 1.91, 1.92, 2.01, 2.04], "species N": [2.26]}, "height_over_the_clean_face's_outermost_heavy_atom_ang": -1.6, "binding_energy_eV": {"r²SCAN": 463.4, "HSE06": 463.67, "PBEsol": 462.95}, "shifts": [{"from": "the substrate's own line", "eV": {"r²SCAN": -0.1, "HSE06": -0.17, "PBEsol": -0.08}, "initial-state_part_in_r²SCAN_eV": -0.14, "final-state_part_in_r²SCAN_eV": 0.04}], "in_r²SCAN": {"bader_charge_without_and_with_the_hole_e": [2.31, 2.1], "correction_for_the_hole's_images_already_included_eV": 2.4}}, {"line": "O 1s", "atom": "O5", "which_is": "surface O bonded to 2 Ti, and to Si of the species", "atoms_like_it_with_itself": 1, "bond_lengths_ang": {"Ti": [1.95, 2.04], "species Si": [1.68]}, "height_over_the_clean_face's_outermost_heavy_atom_ang": -1.1, "binding_energy_eV": {"r²SCAN": 536.52, "HSE06": 536.6, "PBEsol": 536.51}, "shifts": [{"from": "the substrate's own line", "eV": {"r²SCAN": 0.87, "HSE06": 0.84, "PBEsol": 0.83}, "initial-state_part_in_r²SCAN_eV": 0.15, "final-state_part_in_r²SCAN_eV": 0.72}], "in_r²SCAN": {"bader_charge_without_and_with_the_hole_e": [-1.4, -0.86], "correction_for_the_hole's_images_already_included_eV": 2.46}}, {"line": "Ti 2p3/2", "atom": "Ti6", "which_is": "surface Ti bonded to 5 O and H", "atoms_like_it_with_itself": 1, "bond_lengths_ang": {"O": [1.89, 1.9, 1.92, 1.95, 1.95], "H": [1.93]}, "height_over_the_clean_face's_outermost_heavy_atom_ang": -1.7, "binding_energy_eV": {"r²SCAN": 463.44, "HSE06": 463.7, "PBEsol": 462.96}, "shifts": [{"from": "the substrate's own line", "eV": {"r²SCAN": -0.06, "HSE06": -0.14, "PBEsol": -0.07}, "initial-state_part_in_r²SCAN_eV": -0.16, "final-state_part_in_r²SCAN_eV": 0.1}], "in_r²SCAN": {"bader_charge_without_and_with_the_hole_e": [2.29, 2.06], "correction_for_the_hole's_images_already_included_eV": 2.39}}, {"line": "Ti 2p3/2", "atom": "Ti7", "which_is": "surface Ti bonded to 6 O", "atoms_like_it_with_itself": 1, "bond_lengths_ang": {"O": [1.81, 1.89, 1.94, 1.96, 2.08, 2.14]}, "height_over_the_clean_face's_outermost_heavy_atom_ang": -1.5, "doubt": "Its energy was slow to settle, probably as electrons drifted into a level that the hole pulls down. So every functional's value may include some or all of that transfer, and a measured line may be split, or lie higher. ", "binding_energy_eV": {"r²SCAN": 463.31, "HSE06": 463.61, "PBEsol": 462.86}, "shifts": [{"from": "the substrate's own line", "eV": {"r²SCAN": -0.19, "HSE06": -0.23, "PBEsol": -0.17}, "initial-state_part_in_r²SCAN_eV": -0.33, "final-state_part_in_r²SCAN_eV": 0.14}], "in_r²SCAN": {"bader_charge_without_and_with_the_hole_e": [2.33, 2.12], "correction_for_the_hole's_images_already_included_eV": 2.39}}], "agreement_of_the_functionals": {"shifts_whose_sign_they_agree_on": 5, "shifts_whose_sign_they_disagree_on": 0, "other_shifts_within_0.1_eV_of_zero_in_one_or_more": 2, "their_mean_span": "0.12 eV, or 27% of the shifts' mean size"}, "clean_face's_top_atoms'_binding_energies_in_r²SCAN_eV": ["O bonded to H and Ti, 0.1 Å deep: 536.17", "O bonded to H and Ti, 0.1 Å deep: 536.97", "Ti bonded to 5 O, 1.7 Å deep: 463.21", "O bonded to 2 Ti, 0.9 Å deep: 535.73", "O bonded to 3 Ti, 1.9 Å deep: 535.79", "O bonded to 3 Ti, 3.5 Å deep: 535.63"], "structure": {"about": "In Å, with z along the outward normal. The atoms with lines are numbered, and the rest of the species and the slab's nearest atoms follow.", "cell_ang": [[11.325, 0.0, 0.0], [0.0, 11.325, 0.0], [0.0, 0.0, 24.0]], "atoms": ["Si1 0.00 0.00 0.00", "N2 -0.04 -1.91 0.08", "Si3 1.40 -2.59 0.84", "Ti4 -0.03 -2.16 -2.17", "O5 -0.01 -0.17 -1.67", "Ti6 -0.03 1.67 -2.30", "Ti7 -0.06 -5.70 -2.09", "H 2.61 -1.99 0.23", "H 1.42 -4.06 0.68", "H 1.39 -2.27 2.29", "Si -1.51 -2.46 0.89", "H 1.27 0.18 0.75", "H 0.01 1.61 -0.36", "H -1.26 0.21 0.76", "H -1.49 -2.03 2.30", "H -2.70 -1.90 0.22", "H -1.58 -3.94 0.86", "O -0.01 -3.91 -1.85", "O -0.02 1.72 -4.19", "O -0.41 -6.02 -0.26", "H -0.34 -5.26 0.32", "O 0.00 3.50 -1.81", "O -1.89 -2.05 -2.60", "O 1.83 -2.04 -2.61", "O -1.93 1.58 -2.59", "O -1.93 -5.73 -2.62", "O 1.90 1.60 -2.58", "O 1.84 -5.75 -2.56", "O -0.03 -2.05 -4.17", "H -0.03 -7.72 -0.84", "O -0.03 -5.96 -4.16", "O -3.79 -0.41 -1.53", "O 3.73 -0.42 -1.54", "Ti -3.80 -2.07 -2.30", "O 3.76 -3.75 -1.56", "Ti 3.74 -2.10 -2.30", "O -3.80 -3.76 -1.59", "H -2.61 -6.43 -0.32", "Ti -1.96 1.68 -4.57", "Ti 1.91 1.69 -4.58", "Ti -1.87 -2.09 -4.58"]}, "run_times": ["the ground state of a slab in VASP, in PBEsol and then r²SCAN, with its answer to a field (139 atoms): 1,635 s on 16 vCPUs (AMD EPYC).", "the ground state of a slab in VASP, in PBEsol and then r²SCAN and then HSE06 (139 atoms): 3,052 s on 16 vCPUs (Intel Xeon).", "a core hole of a slab in VASP, in PBEsol and then r²SCAN, 7 runs (139 atoms): 635 to 1,028 s each on 16 vCPUs (AMD EPYC, Intel Xeon).", "a core hole of a slab in VASP, in PBEsol and then r²SCAN and then HSE06, 7 runs (139 atoms): 2,068 to 3,800 s each on 16 vCPUs (AMD EPYC, Intel Xeon)."]}